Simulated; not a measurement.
{"molecule": "NbF3Cl2", "what": "How dichlorotrifluoroniobium ionises, takes up an electron and breaks into ions, in the gas", "formula": "Cl2F3Nb", "about": "Each species is calculated as one molecule in vacuum, in its lowest form found. Molecules are chosen to fill series, and some have never been made.", "series": ["The ions of MF3Cl2, in the gas", "The ions of NbFₙCl2, in the gas", "The ions of NbF₅₋ₙClₙ, in the gas", "The ions of NbF3Clₙ, in the gas", "Ions by the loss of F from MF3Cl2, in the gas", "Ions by the loss of F from NbFₙCl2, in the gas", "Ions by the loss of F from NbF₅₋ₙClₙ, in the gas", "Ions by the loss of F from NbF3Clₙ, in the gas", "Ions by the loss of Cl from MF3Cl2, in the gas", "Ions by the loss of Cl from NbFₙCl2, in the gas", "Ions by the loss of Cl from NbF₅₋ₙClₙ, in the gas"], "method": {"program": "PySCF 2.15.1, with density fitting. Our own code converges most of its orbitals, by direct minimisation, moves the atoms, and does some of its sums in a faster order.", "structures": "Relaxed in ωB97X-D3(BJ) and def2-TZVP (def2-SVP on C and H past 12 atoms), with core potentials beyond Kr, and with diffuse s and p functions for an anion. Differences of its forces gave the harmonic vibrations. Hirshfeld's charges and spins rest on spherical, spin-restricted Hartree–Fock atoms in their ground configurations, with fractional fillings.", "search": "A neutral's shapes, conformers and spins were searched with the learned potential OrbMol-v2, and then with DFT. Each ion was relaxed in its likely spins, first in def2-SVP, from the neutral's structure, from forms that the potential proposed and, with up to 8 atoms, from stretched and bent ones. It's the lowest form that any start reached, even if its bonds changed. Other isomers weren't searched for, and may lie lower.", "energies": "Differences of single points on those structures, with all electrons and scalar relativity (X2C), in x2c-TZVPPall with diffuse s, p and d functions (on H, x2c-TZVPall with a diffuse s). Each electronic state is the lowest found in ωB97X-D3(BJ), and the other methods start from it. Open shells are unrestricted, and so is a singlet where that was found to lower it. The main method is ωB97M-V, whose VV10 term is added after convergence, and B2GP-PLYP is a double hybrid. Each species has the spin that is lowest in ωB97M-V, unless all three other functionals put another lower. PBE0, and r²SCAN more so, tend to spread a hole or an extra electron too widely, which makes such ions too stable. An anion counts only if it holds its electron, in ωB97M-V and at its own structure, since the energy of one that doesn't depends on the basis.", "CCSD(T)": "On BHandHLYP's determinant of the same state, in x2c-QZVPPall with diffuse s to f functions (on H, x2c-TZVPPall with diffuse s and p). The empty orbitals are cut to the natural ones with fillings over about 10⁻⁴, and MP2 adds the rest. The valence is correlated, with the outer core of groups 1 to 12 and the filled d shell of groups 13 and 14. It isn't extrapolated to a complete basis.", "shared_terms": "Every method's value includes the same spin–orbit shift, from two-component X2C with Boettger's screening, in a split-valence basis, with 30% exact and 70% non-collinear Slater exchange, whose spin part is scaled where a transition metal's spin would otherwise change. In tests that scaling itself lowered a state by up to 0.14 eV (2% of an ionisation energy), and which states had it isn't recorded. The shift can also miss much of a degenerate level's lowering, which matters most in small radicals of heavy metals. Adiabatic values and thresholds are for 0 K, with the same unscaled zero-point energies. Vertical ones have none. An affinity is positive where the anion lies below the neutral."}, "checks_against_measurements": ["On 24 measured vertical ionisation energies of transition metals' compounds (d⁰ and d¹⁰ halides and oxides, metallocenes and two carbonyls), ωB97M-V is off by a mean of 0.22 eV (2.3%), which passes the limit of 5% that was set beforehand, as do its trends. It had no case like this one, so this counts as unchecked.", "On 23 measured adiabatic ionisation energies of transition metals' compounds (small oxides, carbonyls, Cp compounds and three monofluorides), ωB97M-V is off by a mean of 0.22 eV (2.9%), which passes the limit of 5% that was set beforehand, as do its trends. It had no case like this one, so this counts as unchecked.", "On 36 measured adiabatic electron affinities of transition metals' compounds (mostly oxides and carbonyls, with only two halides), ωB97M-V is off by a mean of 0.20 eV (9.8%), which passes the limit of 12% that was set beforehand, as do its trends. It had no case like this one, so this counts as unchecked.", "On 14 measured vertical detachment energies (two thirds of them of metal halides' closed-shell anions), ωB97M-V is off by a mean of 0.13 eV (2.7%), but that is too few to judge. It gave no value for 1 more. Its mean signed error is -2.0%, and its largest is 0.22 eV. Its differences between related molecules are 17% off, and 5 of the 5 that are clearly not zero have the right sign. The other methods' mean errors are PBE0-D3(BJ) 11.1% on 14, r²SCAN-D4 15.0% on 14, B2GP-PLYP-D3(BJ) 5.4% on 14, CCSD(T) 1.2% on 14.", "On 16 measured thresholds of dissociative ionisation (of halomethanes, three hydrides and three carbonyls), ωB97M-V is off by a mean of 0.25 eV (2.1%), which passes the limit of 3% that was set beforehand, as do its trends. It had no case like this one, so this counts as unchecked.", "Vertical affinities and the other thresholds have no check of their own."], "check_of_the_search": "120 of these molecules, of up to 25 atoms, were drawn at random and calculated again from other starts, with twice the search. Of 63 main-group ones, 59 kept their ionisation energies and adiabatic affinity within 0.05 eV (about 0.5% of an ionisation energy), and in 1 a value changed by over 0.2 eV or only one search found the ion. Of 57 with a transition metal, 54 kept their ionisation energies and adiabatic affinity within 0.05 eV (about 0.5% of an ionisation energy), and in none a value changed by over 0.2 eV or only one search found the ion.", "check_in_a_second_code": "Psi4 1.11 repeated ωB97M-V's single points for 56 small molecules drawn at random, from its own first guess and with no search for the electronic state. Of 99 adiabatic ionisation energies and affinities, 88 agree within 0.02 eV (about 0.2% of an ionisation energy, or 1% of an affinity), and 9 differ by over 0.1 eV. In 8 of those Psi4's total energies are the higher, as they would be if it stopped in a higher state. The median difference is 0.3 meV. ", "doubts": ["Some of these results are doubtful; see the notes after them."], "ionisation": {"vertical_ionisation_energy": {"eV": {"ωB97M-V": 12.62, "PBE0-D3(BJ)": 12.28, "r²SCAN-D4": 11.95, "B2GP-PLYP-D3(BJ)": 12.56, "CCSD(T)": 12.63}, "agreement": "They agree on its sign, and span 0.68 eV (5% of ωB97M-V's).", "of_which_eV": {"spin–orbit": -0.02}}, "adiabatic_ionisation_energy": {"eV": {"ωB97M-V": 10.9, "PBE0-D3(BJ)": 10.75, "r²SCAN-D4": 10.73, "B2GP-PLYP-D3(BJ)": 10.92, "CCSD(T)": 10.99}, "agreement": "They agree on its sign, and span 0.26 eV (2% of ωB97M-V's).", "of_which_eV": {"zero-point": 0.01, "spin–orbit": 0.0}}, "the_ion's_relaxation_from_the_neutral's_structure_in_ωB97M-V_eV": -1.74, "the_orbital_that_is_emptied_in_ωB97M-V": {"percent_on": {"Cl 3p": 86, "F 2p": 12}, "rms_radius_Å": 1.5, "without_that_electron_it_is_a": "doublet"}}, "attachment": {"vertical_electron_affinity": {"eV": {"ωB97M-V": 2.01, "PBE0-D3(BJ)": 1.88, "r²SCAN-D4": 1.56, "B2GP-PLYP-D3(BJ)": 1.82, "CCSD(T)": 1.91}, "agreement": "They agree on its sign, and span 0.45 eV (22% of ωB97M-V's).", "of_which_eV": {"spin–orbit": 0.01}}, "adiabatic_electron_affinity": {"eV": {"ωB97M-V": 2.9, "PBE0-D3(BJ)": 2.71, "r²SCAN-D4": 2.46, "B2GP-PLYP-D3(BJ)": 2.69, "CCSD(T)": 2.78}, "agreement": "They agree on its sign, and span 0.44 eV (15% of ωB97M-V's).", "of_which_eV": {"zero-point": 0.04, "spin–orbit": 0.0}}, "anion's_vertical_detachment_energy": {"eV": {"ωB97M-V": 3.45, "PBE0-D3(BJ)": 3.24, "r²SCAN-D4": 2.87, "B2GP-PLYP-D3(BJ)": 3.19, "CCSD(T)": 3.3}, "agreement": "They agree on its sign, and span 0.58 eV (17% of ωB97M-V's).", "of_which_eV": {"spin–orbit": 0.0}}, "the_ion's_relaxation_from_the_neutral's_structure_in_ωB97M-V_eV": -0.86, "the_extra_electron's_orbital_in_the_relaxed_anion_in_ωB97M-V": {"percent_on": {"Nb 4d": 67, "Cl 3p": 17, "F 2p": 9, "beyond the free atoms' filled and partly filled shells": 8}, "rms_radius_Å": 1.5, "without_that_electron_it_is_a": "singlet"}}, "breaking": {"a_threshold_is": "The least energy that an electron has to bring, for two parts at rest in their lowest forms. An ion can appear later than that, since no barrier or rate of breaking is calculated, and attachment happens only at the molecule's resonances, which aren't calculated either. A negative threshold means that the step gives out energy. To break a bond into neutrals or an ion pair, an electron usually has to excite the molecule first, which can take several eV more than the energy given. Only the breaks that are listed were calculated, and another, such as one within a ligand or the loss of H2 or HX, may need less.", "breaks": [{"parts": [{"species": "NbF2Cl2", "name": "dichlorodifluoroniobium", "spins": {"NbF2Cl2": "doublet", "NbF2Cl2⁺": "singlet", "NbF2Cl2⁻": "triplet"}, "in_ωB97M-V_eV": {"adiabatic ionisation energy": 8.15, "adiabatic electron affinity": 2.0}}, {"species": "F", "name": "fluorine atom", "spins": {"F": "doublet", "F⁺": "triplet", "F⁻": "singlet"}, "in_ωB97M-V_eV": {"adiabatic ionisation energy": 17.43, "adiabatic electron affinity": 3.34}}], "thresholds": [{"bond dissociation energy at 0 K": "NbF3Cl2 → NbF2Cl2 + F", "eV": {"ωB97M-V": 4.77, "PBE0-D3(BJ)": 4.74, "r²SCAN-D4": 5.12, "B2GP-PLYP-D3(BJ)": 4.9, "CCSD(T)": 4.9}, "agreement": "They agree on its sign, and span 0.38 eV (8% of ωB97M-V's).", "of_which_eV": {"zero-point": -0.08, "spin–orbit": 0.0}}, {"dissociative ionisation": "e⁻ + NbF3Cl2 → NbF2Cl2⁺ + F + 2 e⁻", "eV": {"ωB97M-V": 12.92, "PBE0-D3(BJ)": 12.77, "r²SCAN-D4": 12.94, "B2GP-PLYP-D3(BJ)": 12.84, "CCSD(T)": 12.92}, "agreement": "They agree on its sign, and span 0.17 eV (1% of ωB97M-V's).", "of_which_eV": {"zero-point": -0.05, "spin–orbit": 0.0}, "dissociation_energy_of_NbF3Cl2⁺_into_these_in_ωB97M-V_eV": 2.02}, {"dissociative ionisation": "e⁻ + NbF3Cl2 → NbF2Cl2 + F⁺ + 2 e⁻", "eV": {"ωB97M-V": 22.2, "PBE0-D3(BJ)": 22.18, "r²SCAN-D4": 22.65, "B2GP-PLYP-D3(BJ)": 22.27, "CCSD(T)": 22.23}, "agreement": "They agree on its sign, and span 0.47 eV (2% of ωB97M-V's).", "of_which_eV": {"zero-point": -0.08, "spin–orbit": 0.0}, "dissociation_energy_of_NbF3Cl2⁺_into_these_in_ωB97M-V_eV": 11.3}, {"dissociative attachment": "e⁻ + NbF3Cl2 → NbF2Cl2⁻ + F", "eV": {"ωB97M-V": 2.77, "PBE0-D3(BJ)": 2.86, "r²SCAN-D4": 3.39, "B2GP-PLYP-D3(BJ)": 3.01, "CCSD(T)": 2.97}, "agreement": "They agree on its sign, and span 0.62 eV (22% of ωB97M-V's).", "of_which_eV": {"zero-point": -0.12, "spin–orbit": 0.0}, "dissociation_energy_of_NbF3Cl2⁻_into_these_in_ωB97M-V_eV": 5.68}, {"dissociative attachment": "e⁻ + NbF3Cl2 → NbF2Cl2 + F⁻", "eV": {"ωB97M-V": 1.44, "PBE0-D3(BJ)": 1.52, "r²SCAN-D4": 1.84, "B2GP-PLYP-D3(BJ)": 1.54, "CCSD(T)": 1.56}, "agreement": "They agree on its sign, and span 0.40 eV (28% of ωB97M-V's).", "of_which_eV": {"zero-point": -0.08, "spin–orbit": 0.0}, "dissociation_energy_of_NbF3Cl2⁻_into_these_in_ωB97M-V_eV": 4.34}, {"ion pair": "e⁻ + NbF3Cl2 → NbF2Cl2⁺ + F⁻ + e⁻", "eV": {"ωB97M-V": 9.59, "PBE0-D3(BJ)": 9.55, "r²SCAN-D4": 9.65, "B2GP-PLYP-D3(BJ)": 9.49, "CCSD(T)": 9.57}, "agreement": "They agree on its sign, and span 0.16 eV (2% of ωB97M-V's).", "of_which_eV": {"zero-point": -0.05, "spin–orbit": 0.0}}]}, {"parts": [{"species": "NbF3Cl", "name": "chlorotrifluoroniobium", "spins": {"NbF3Cl": "doublet"}, "notes": ["Its ions weren't calculated here."]}, {"species": "Cl", "name": "chlorine atom", "spins": {"Cl": "doublet", "Cl⁺": "triplet", "Cl⁻": "singlet"}, "in_ωB97M-V_eV": {"adiabatic ionisation energy": 12.99, "adiabatic electron affinity": 3.59}}], "thresholds": [{"bond dissociation energy at 0 K": "NbF3Cl2 → NbF3Cl + Cl", "eV": {"ωB97M-V": 3.34, "PBE0-D3(BJ)": 3.42, "r²SCAN-D4": 3.71, "B2GP-PLYP-D3(BJ)": 3.5, "CCSD(T)": 3.46}, "agreement": "They agree on its sign, and span 0.37 eV (11% of ωB97M-V's).", "of_which_eV": {"zero-point": -0.06, "spin–orbit": -0.04}}, {"dissociative ionisation": "e⁻ + NbF3Cl2 → NbF3Cl + Cl⁺ + 2 e⁻", "eV": {"ωB97M-V": 16.33, "PBE0-D3(BJ)": 16.4, "r²SCAN-D4": 16.74, "B2GP-PLYP-D3(BJ)": 16.39, "CCSD(T)": 16.36}, "agreement": "They agree on its sign, and span 0.41 eV (3% of ωB97M-V's).", "of_which_eV": {"zero-point": -0.06, "spin–orbit": -0.01}, "dissociation_energy_of_NbF3Cl2⁺_into_these_in_ωB97M-V_eV": 5.43}, {"dissociative attachment": "e⁻ + NbF3Cl2 → NbF3Cl + Cl⁻", "eV": {"ωB97M-V": -0.24, "PBE0-D3(BJ)": -0.1, "r²SCAN-D4": 0.14, "B2GP-PLYP-D3(BJ)": -0.01, "CCSD(T)": -0.07}, "agreement": "They disagree on its sign, and span 0.38 eV (158% of ωB97M-V's).", "of_which_eV": {"zero-point": -0.06, "spin–orbit": 0.0}, "dissociation_energy_of_NbF3Cl2⁻_into_these_in_ωB97M-V_eV": 2.66}]}], "notes": ["Some or all of the channels that give an ion of NbF3Cl are missing here, and they may need much less than those given."]}, "structures": [{"species": "NbF3Cl2", "spin": "singlet", "starts_relaxed": {"by the learned potential": 16, "by DFT": 6}, "in_ωB97X-D3(BJ)": {"parts": [{"part": "Nb", "count": 1, "Hirshfeld_charge_e": 0.96}, {"part": "F", "count": 2, "distances_Å": {"Nb–F": 1.864}, "Hirshfeld_charge_e": -0.25}, {"part": "F", "count": 1, "distances_Å": {"Nb–F": 1.835}, "Hirshfeld_charge_e": -0.21}, {"part": "Cl", "count": 2, "distances_Å": {"Nb–Cl": 2.254}, "Hirshfeld_charge_e": -0.13}], "angles_degrees": {"Cl–Nb–Cl": [116], "Cl–Nb–F": [91, 92, 122], "F–Nb–F": [87, 175]}, "zero_point_energy_eV": 0.263, "harmonic_wavenumbers_cm⁻¹": "75 88 186 192 199 218 300 425 469 654 702 735", "atoms_Å": "Nb 0.000 0.000 0.000; F -0.747 -0.718 -1.550; F 0.093 -1.716 0.644; F 0.746 0.554 1.616; Cl 1.694 0.918 -1.169; Cl -1.805 1.313 0.327"}}, {"species": "NbF3Cl2⁺", "spin": "doublet", "⟨S²⟩_in_ωB97M-V": 0.76, "starts_relaxed": {"by the learned potential": 21, "by DFT": 9}, "in_ωB97X-D3(BJ)": {"parts": [{"part": "Nb", "count": 1, "Hirshfeld_charge_e": 1.17, "Hirshfeld_spin": 0.0}, {"part": "F", "count": 2, "distances_Å": {"Nb–F": 1.789}, "Hirshfeld_charge_e": -0.12, "Hirshfeld_spin": 0.0}, {"part": "F", "count": 1, "distances_Å": {"Nb–F": 1.805}, "Hirshfeld_charge_e": -0.14, "Hirshfeld_spin": 0.0}, {"part": "Cl", "count": 1, "distances_Å": {"Nb–Cl": 2.404}, "Hirshfeld_charge_e": 0.11, "Hirshfeld_spin": 0.52}, {"part": "Cl", "count": 1, "distances_Å": {"Nb–Cl": 2.358}, "Hirshfeld_charge_e": 0.12, "Hirshfeld_spin": 0.48}], "angles_degrees": {"Cl–Nb–Cl": [64], "Cl–Nb–F": [86, 94, 96, 120, 123, 151], "F–Nb–F": [101, 102, 113]}, "zero_point_energy_eV": 0.268, "harmonic_wavenumbers_cm⁻¹": "32 133 161 194 212 222 266 278 427 778 801 820", "atoms_Å": "Nb 0.000 0.000 0.000; F 0.241 -1.016 -1.453; F -1.116 -1.022 0.983; F 1.438 0.050 1.067; Cl 0.533 2.080 -1.081; Cl -1.699 1.635 0.038"}}, {"species": "NbF3Cl2⁻", "spin": "doublet", "⟨S²⟩_in_ωB97M-V": 0.75, "starts_relaxed": {"by the learned potential": 21, "by DFT": 10}, "in_ωB97X-D3(BJ)": {"parts": [{"part": "Nb", "count": 1, "Hirshfeld_charge_e": 0.73, "Hirshfeld_spin": 0.82}, {"part": "F", "count": 2, "distances_Å": {"Nb–F": 1.897}, "Hirshfeld_charge_e": -0.31, "Hirshfeld_spin": 0.04}, {"part": "F", "count": 1, "distances_Å": {"Nb–F": 1.873}, "Hirshfeld_charge_e": -0.29, "Hirshfeld_spin": 0.0}, {"part": "Cl", "count": 2, "distances_Å": {"Nb–Cl": 2.432}, "Hirshfeld_charge_e": -0.41, "Hirshfeld_spin": 0.05}], "angles_degrees": {"Cl–Nb–Cl": [177], "Cl–Nb–F": [88, 91], "F–Nb–F": [106, 127]}, "zero_point_energy_eV": 0.222, "harmonic_wavenumbers_cm⁻¹": "70 94 129 165 186 199 241 295 338 551 634 671", "atoms_Å": "Nb 0.000 0.000 0.000; F -0.746 0.098 -1.742; F 0.020 -1.838 0.461; F 0.593 1.439 1.042; Cl 2.244 -0.167 -0.923; Cl -2.199 0.269 1.004"}}], "notes_on_the_results": {"doubts": ["CCSD(T) is unsure, since its triples move it by 0.64 eV for e⁻ + NbF3Cl2 → NbF2Cl2⁻ + F.", "The singlet of NbF2Cl2⁻ lies too close to its triplet to be sure of its spin."]}, "run_times": ["search over shapes, conformers and spins, with the learned potential OrbMol-v2, 3 runs (5 to 6 atoms): 15 to 26 s each on 4 vCPUs (AMD EPYC).", "ωB97X-D3(BJ) relaxations of a neutral species, with its vibrations, and its single points in four functionals and with spin–orbit coupling, and its ions at that structure, its Hartree–Fock orbitals and its dipole in small fields, in PySCF (6 atoms): 889 s on 8 vCPUs (AMD EPYC).", "CCSD(T) in a quadruple-zeta basis, in PySCF, 6 runs (6 atoms): 349 to 4,370 s each on 32 vCPUs (AMD EPYC, Intel Xeon).", "search over the ions' shapes, conformers and spins, with the learned potential OrbMol-v2, 2 runs (5 to 6 atoms): 31 to 33 s each on 4 vCPUs (AMD EPYC).", "ωB97X-D3(BJ) relaxations of a cation, with its vibrations, and its single points in four functionals and with spin–orbit coupling, in PySCF (6 atoms): 1,251 s on 8 vCPUs (AMD EPYC).", "ωB97X-D3(BJ) relaxations of an anion, with its vibrations, and its single points in four functionals and with spin–orbit coupling, in PySCF (6 atoms): 916 s on 8 vCPUs (AMD EPYC).", "ωB97X-D3(BJ) relaxations of a neutral species, with its vibrations, and its single points in four functionals and with spin–orbit coupling, and its ions at that structure, its Hartree–Fock orbitals and its dipole in small fields, in PySCF, 3 runs (1 to 5 atoms): 14 to 1,068 s each on 4 vCPUs (AMD EPYC).", "CCSD(T) in a quadruple-zeta basis, in PySCF, 7 runs (5 atoms): 248 to 1,961 s each on 16 vCPUs (AMD EPYC, Intel Xeon).", "ωB97X-D3(BJ) relaxations of a cation, with its vibrations, and its single points in four functionals and with spin–orbit coupling, in PySCF, 3 runs (1 to 5 atoms): 10 to 356 s each on 4 vCPUs (AMD EPYC).", "ωB97X-D3(BJ) relaxations of an anion, with its vibrations, and its single points in four functionals and with spin–orbit coupling, in PySCF, 3 runs (1 to 5 atoms): 13 to 1,039 s each on 4 vCPUs (AMD EPYC).", "CCSD(T) in a quadruple-zeta basis, in PySCF, 6 runs (1 atoms): 6 to 10 s each on 4 vCPUs (AMD EPYC).", "ωB97X-D3(BJ) relaxations of a neutral species, with its vibrations, and its single points in four functionals and with spin–orbit coupling, in PySCF (5 atoms): 489 s on 4 vCPUs (AMD EPYC)."]}